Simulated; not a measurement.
{"formula": "Cu2CdSnTe2S2", "space_group": "Fmm2", "property": "point defect", "of": {"defect": "N on S's site"}, "method": {"name": "HSE06 supercell at one k-point, with the atoms held where r²SCAN+rVV10 left them after a search in PBEsol, and corrected for its size", "program": "VASP 6.6.1, with our DFT code for the band gap and the permittivities, and pydefect 0.10.1 for the correction", "known_error": "Only two deep acceptors' levels were checked, which were 0.06 and 0.13 eV deeper than measured; those tests had no host whose gap r²SCAN closes."}, "notes": ["Charges from +1 to −1 were calculated, in a supercell of 48 atoms whose images lie 11.0 Å apart. There, at one mean-value k-point, away from Γ, VASP relaxed eleven defect structures with PBEsol, and then, with r²SCAN+rVV10, the best at each charge that the defect held. A relaxation stops, often at its first step in the second functional, once it is predicted to gain under 4 meV more in the first or 8 meV in the second, and that gain is counted. One that runs out of steps may have up to 50 meV left. The size correction (after Kumagai and Oba) uses a static permittivity of 12.0 to 13.9 by axis, from our DFT code's perturbation theory with r²SCAN. That functional gives this crystal a direct gap of only 0.06 eV, so the permittivity is a rough one, from a coarse k-mesh that avoids the points of high symmetry.", "A shallow level's depth isn't the hybrid's own, since the model takes its mass and permittivity from the study in r²SCAN.", "The remaining notes are on the crystal's structure and ground state.", "r²SCAN+rVV10 puts Cu's and Ag's filled d levels too high, so such a compound's gap is typically 0.6 to 1.1 eV too narrow, and can close."], "caution": "Some of these results are doubtful; see the notes after them.", "structure": {"cell": {"a": 8.31, "b": 8.333, "c": 11.581}, "sites": [["Cu", "8b", 0.25, 0.25, 0], ["Cd", "4a", 0, 0, 0.2059], ["Sn", "4a", 0, 0, 0.7189], ["Te", "8c", 0, 0.247, 0.3694], ["S", "8d", 0.2372, 0, 0.5879]], "relaxed_in": "r²SCAN+rVV10", "starting_structure": "a calculated one from the Open Quantum Materials Database"}, "values": {"host_band_gap_eV": 0.56, "stable_charges": [0, -1], "transition_levels": [{"charges": "0/-1", "above_valence_band_eV": 0.03, "below_conduction_band_eV": 0.53, "kind": "shallow acceptor"}]}, "ground_state": {"method": "r²SCAN+rVV10", "program": "our DFT code", "energy_above_hull_meV_per_atom": 58, "magnetic_order": "none"}, "notes_on_the_results": {"notes": ["VASP then ran HSE06 on two of the defect's structures and on the perfect cell, with the atoms held. Those are the states that were stable in r²SCAN or might become so, and the hybrid hasn't tested any other charge. The valence-band top is the perfect cell's highest level, moved by r²SCAN's step from its k-point to the true top, and the gap of 0.6 eV is HSE06's by our DFT code. Spin–orbit coupling is left out, and may narrow that gap by up to a few tenths of an eV.", "As the Fermi level rises through the gap, the defect's charge goes from 0 to −1. (0/−1) is shallow: no deeper state of its hole was found, and a hydrogen-like model with a calculated band mass of 0.37 free-electron masses binds it by roughly 0.03 eV. No positive state was found to be stable in the gap.", "Counting from the valence-band top, the study from r²SCAN+rVV10's energies, in the same gap, has (0/−1) shallow, about 0.03 eV from the valence-band top by a hydrogen-like model.", "At a charge of −1, it has 2 Cu at 1.95 Å, 1 Sn at 2.06 Å and 1 Cd at 2.23 Å, where S had 2 Cu at 2.32 Å, 1 Sn at 2.49 Å and 1 Cd at 2.58 Å.", "In HSE06 some of the charge is in a band at a charge of 0, so that state is left out.", "These further numbers aren't settled. A state at a charge of 0 isn't counted, since some of the charge is in a band. If it is counted, then by HSE06's own states, at 0 and −1, (0/−1) lies 0.02 eV inside the valence band. The energy of so spread a hole depends on the cell. At its one k-point, the perfect crystal's highest filled level lies 0.22 eV below the valence-band top, and the hole gains up to 0.11 eV by exchange with itself.", "With so narrow a gap in r²SCAN the bands are far from parabolic, so the band mass is rough, and so is a shallow level's depth. Only the nearest neighbours are listed, so longer bonds may be left out.", "In r²SCAN+rVV10 the crystal's bands meet or nearly do, so its step to the valence-band top is rough."]}, "run_times": {"this_property": ["Our DFT code, r²SCAN single point, 2 runs (8 atoms): 5 s (4×4×4 k-mesh) and 51 s (432 k-points) on 4 vCPUs.", "Our DFT code, r²SCAN single point with band energies, 4 runs (8 atoms): from 8 s (5×5×5 k-mesh, bands at 4 k-points) to 50 s (245 k-points, bands at 183 k-points) on 4 vCPUs, summing to 96 s.", "Our DFT code, HSE06 single point with band energies, 2 runs (8 atoms, 75 k-points): 56 s (bands at 4 k-points) and 86 s (bands at 2 k-points) on 16 vCPUs.", "Our DFT code, HSE06 single point (8 atoms, 75 k-points): 65 s on 16 vCPUs (Intel Xeon).", "Our DFT code, r²SCAN DFPT permittivity and Born charges with their ground state (8 atoms, 45 k-points): 9.7 min on 4 vCPUs (Intel Xeon Platinum 8488C).", "Our DFT code, r²SCAN DFPT Γ-point phonons with their ground state (8 atoms, 45 k-points): 7.8 min on 16 vCPUs (AMD EPYC).", "pydefect, finite-size charge corrections, 12 runs: 2 to 4 s each on 4 vCPUs, summing to 36 s.", "Its runs, timed or not, include those on the perfect crystal, and the semilocal search for the defect's structures."]}}